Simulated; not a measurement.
{"formula": "NiS2F2", "space_group": "P-1", "property": "magnetic ground state among collinear orders", "method": {"name": "r²SCAN+rVV10", "program": "dft", "known_error": "On oxides and halides that come out as metals without a U in our tests, it told rightly whether a magnet has a net moment or is an antiferromagnet in 25 of 44, and gave moments to 32 of 38 that have no magnetic order. Its competing phases and elements may have used one too. Put on one zero, their energies agreed within 0.13 meV per atom in nine of ten, but about one magnetic run in fifty ended in another state."}, "notes": ["The moments are spins alone, and a site's is that within a sphere whose radius is about 0.4 of its atom's shortest bond.", "The crystal's structure is within 0.1 Å of space group C2/m.", "Plain r²SCAN's moments in the antiferromagnetic metals that we tested were about right where the measured ones are large, but 1 to 2 μB too high where those are about 2 μB or less. Plain r²SCAN also gives moments, small or large, to many metals that have no magnetic order.", "Without a U, r²SCAN+rVV10 can turn an insulating oxide or halide with moments into a metal."], "caution": "Some of these results are doubtful; see the notes after them.", "structure": {"cell": {"a": 2.992, "b": 4.761, "c": 5.444, "alpha": 96.33, "beta": 90.07, "gamma": 108.02}, "sites": [["Ni", "1a", 0, 0, 0], ["S", "2i", 0.0874, 0.1768, 0.6139], ["F", "2i", 0.3702, 0.7368, 0.8994]], "relaxed_in": "r²SCAN+rVV10", "starting_structure": "a calculated one from the Alexandria database"}, "values": {"magnetic_order": "antiferromagnetic", "kind_of_order_is_decided_in_this_method": true, "net_moment_μB_per_formula_unit": 0.0, "site_moments_μB": {"Ni": [1.34, -1.34], "S": [0.09, -0.09]}, "list_of_orders": [{"order": "spins opposed in all of the Ni–Ni pairs at 2.99 Å, half at 4.77 Å, none at 5.44 Å, all at 6.36 Å and none at 6.39 Å", "energy_meV_per_magnetic_atom": -6.0}, {"order": "the ground state's order (spins opposed in all of the Ni–Ni pairs at 2.99 Å, half at 4.77 Å, none at 5.44 Å, none at 6.36 Å and all at 6.39 Å)", "energy_meV_per_magnetic_atom": -5.9}, {"order": "parallel spins", "energy_meV_per_magnetic_atom": 0}, {"order": "spins opposed in none of the Ni–Ni pairs at 2.99 Å, all at 4.77 Å, all at 5.44 Å, all at 6.36 Å and all at 6.39 Å", "energy_meV_per_magnetic_atom": 118}]}, "ground_state": {"method": "r²SCAN+rVV10", "program": "dft", "energy_above_hull_meV_per_atom": 193}, "notes_on_the_results": {"notes": ["By their coarse meshes of k-points, the list's energies can be several meV off.", "The crystal's relaxation began in space group C2/m with 5 atoms in the primitive cell, and didn't keep that symmetry.", "Spins are opposed in all of the Ni–Ni pairs at 2.99 Å. The spins form alternating (1 −1 0) layers, 2.8 Å apart.", "This is the lowest state found from 26 collinear starts. The list's distances and energies, per Ni, are from rougher runs with fewer k-points, on one structure close to the final one. With the two compared states relaxed and with the full k-points, this state lies 4.9 meV per Ni below parallel spins. The order that is lowest in the list has no final run to set against this one, so the pattern of the opposed spins is in doubt. The list leaves out further states, from +118 up.", "Parallel spins gain 750 meV per Ni by a distortion that changes the crystal's symmetry, to which an opposed order led, and the comparison allows for that."]}}